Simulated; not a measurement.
{"formula": "BaCo0.25Mg0.75F4", "space_group": "Cmc2_1", "property": "random alloy", "of": {"alloy": "BaCo1-xMgxF4", "x": 0.75}, "method": {"name": "r²SCAN+U (U = 2.3 eV on Co) on a special quasirandom cell of 96 atoms, at 0 K and without the entropy of mixing; the gap is HSE06's without spin–orbit coupling, from that cell's highest filled level to its lowest empty one", "program": "The DFT code, and icet 4.0 for the arrangement", "known_error": "In our tests on 44 magnetic insulators of 3d metals, HSE06 missed the measured gap, mostly an edge of absorption, by 0.7 eV on average, and was usually too wide."}, "notes": ["The gap is that of one small arrangement, whose outermost levels may lie on a few atoms, so it can differ in a larger cell.", "In our tests two codes' mixing energies differed by up to 1.3 meV per atom, which here would be 0.04 eV in the interaction parameter.", "r²SCAN+U can choose the wrong magnetic order for an end member, or give one to a crystal that really has none.", "The cell holds only 4 Co atoms, so it is a rough stand-in for a random alloy.", "The distances are means over each shared site's 6 nearest atoms.", "The formation energy is relative to bcc Ba, Co's fitted energy, hcp Mg and F₂'s fitted energy."], "values": {"band_gap_eV": 5.15, "mixing_energy_meV_per_atom": 0.5, "interaction_parameter_eV_per_shared_site": 0.015, "formation_energy_eV_per_atom": -3.846, "net_spin_moment_μB_per_atom": 0.0, "mean_sizes_of_spin_moments_in_atomic_spheres_μB": {"Co": 2.62}, "density_g_per_cm3": 4.67, "volume_Å3_per_atom": 14.6, "volume_above_vegards_law_percent": 0.0, "mean_nearest_neighbour_distances_Å": {"Co–F": 2.05, "Mg–F": 2.0}}, "structure": {"cell": {"a": 4.144, "b": 14.496, "c": 5.831}, "sites": [["Ba", "4a", 0, 0.1475, 0], [{"Co": 0.25, "Mg": 0.75}, "4a", 0, 0.4136, 0.038], ["F", "4a", 0, 0.0789, 0.5467], ["F", "4a", 0, 0.3028, 0.2356], ["F", "4a", 0, 0.3332, 0.7702], ["F", "4a", 0, 0.4743, 0.3501]], "relaxed_in": "r²SCAN+U", "starting_structure": "one between the relaxed BaCoF4 and BaMgF4, both begun in the structure of BaCoF4, which is a measured one from the Crystallography Open Database"}, "ground_state": {"method": "r²SCAN+U", "program": "dft", "energy_above_hull_meV_per_atom": 4}, "notes_on_the_results": {"notes": ["Among measured and predicted phases the hull is of Ba2Mg3F10 (C2/m), Ba2Co3F10 (C2/m) and BaF2 (Fm-3m), and lies 4 meV per atom below the end members in this structure, from which the mixing energy is taken.", "The cell's spins were started in the antiferromagnetic order that was found for BaCoF4, with its ions' orbitals filled as in the end members. No other start was tried, so a lower state may exist, and a real alloy's spins may be disordered. The mixing energy is taken from each end member's own lowest state, which for BaMgF4 has no moments.", "The search for the arrangement kept half of the Mg atoms on the sites of each direction of spin, as a random alloy has them on average.", "The structure is the supercell's average, in BaCoF4's symmetry, and the atoms lie up to 0.11 Å from its sites. A learned potential took the relaxation's first steps, and DFT finished it."]}, "run_times": {"this_property": ["r²SCAN+U single point, 10 runs: from 10 s (12 atoms, 48 k-points, light settings) to 52 s (12 atoms, 48 k-points, spin-polarised) on 4 vCPUs (Intel Xeon), summing to 6.1 min.", "r²SCAN+U single point, 8 runs (spin-polarised): from 9 s (24 atoms, 18 k-points, light settings) to 8.3 min (96 atoms, 32 k-points) on 16 vCPUs, summing to 9.8 min.", "r²SCAN+U search for the lowest filling of the orbitals, 3 runs (spin-polarised, light settings): from 32 s (24 atoms, 8 k-points) to 10 min (12 atoms, 36 k-points) on 4 vCPUs, summing to 17 min.", "r²SCAN+U relaxation (12 atoms, 48 k-points, spin-polarised, 6 steps): 38 s on 4 vCPUs (Intel Xeon).", "r²SCAN+U relaxation, 6 runs (spin-polarised): from 18 s (12 atoms, 48 k-points, 4 steps) to 3.8 min (96 atoms, 8 k-points, 5 steps) on 16 vCPUs, summing to 8.2 min.", "r²SCAN+U single point with band energies, 4 runs (spin-polarised): from 69 s (24 atoms, 120 k-points, bands at 46 k-points) to 20 min (96 atoms, 32 k-points, bands at 52 k-points) on 16 vCPUs, summing to 38 min.", "The learned potential PET-MAD, first guess at the structure, which DFT may not use (24 atoms): 13 s on 4 vCPUs (Intel Xeon).", "r²SCAN single point, 2 runs (24 atoms, 24 k-points, spin-polarised): 14 to 19 s each on 16 vCPUs.", "r²SCAN single point (12 atoms, 216 k-points): 41 s on 4 vCPUs (Intel Xeon).", "r²SCAN relaxation, 3 runs (24 atoms): from 8 s (18 k-points, 6 steps) to 17 s (120 k-points, 2 steps) on 16 vCPUs (AMD EPYC), summing to 35 s.", "r²SCAN single point with band energies, 2 runs (12 atoms, 216 k-points): 19 s (bands at 35 k-points) and 24 s (bands at 111 k-points) on 16 vCPUs (Intel Xeon).", "r²SCAN single point with band energies (12 atoms, 216 k-points, bands at 15 k-points): 19 s on 4 vCPUs (AMD EPYC).", "The learned potential PET-OMat, relaxations of the shaken end members, with the choice of their supercell (96 atoms): 44 s on 4 vCPUs (AMD EPYC).", "icet and the learned potential PET-OMat, search for a special quasirandom structure, and its relaxation to start DFT from, 2 runs (96 atoms): 42 to 61 s each on 4 vCPUs (AMD EPYC).", "HSE06 single point with band energies (96 atoms, 4 k-points, bands at 2 k-points, spin-polarised): 9.7 min on 32 vCPUs (Intel Xeon).", "Together these used 22 vCPU-hours.", "Its runs, timed or not, include those on its pure end members."]}}